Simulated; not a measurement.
{"film": "W", "face": "W(110)", "precursor": "W(C6H6)2", "co_reactants": ["O2", "CH3OH"], "abbreviations": {"C6H6": "benzene, C6H6"}, "about": "A calculated cycle of thermal atomic layer deposition (ALD), in growth on one face of the film itself, so it says nothing of nucleation on another material. Its values are calculated, and use a measurement only where they say so. The precursor and the process may never have been tried, and volatility wasn't calculated. * marks an adsorbed species, (g) a gas and (s) a solid. Formulas show which atoms are joined, and no multiple bonds.", "caveat": "In rev-vdW-DF2's tests of this slab with Cl, CO and an adatom, a finer k-mesh than the energies' moved an energy of adsorption by up to 0.04 eV (2.1%), a wider cell (where the site was the same) by 0.010 eV (0.5%), and more held layers by 0.02 eV (0.8%), where the percentages are of those energies' mean size.", "series": ["Thermal ALD on W(110) with O2 and then CH3OH, in which the metal's precursor changes", "Thermal ALD on W(110) from W(C6H6)2, in which the co-reactant changes", "Thermal ALD from W(C6H6)2 and O2 and then CH3OH, in which the film or its face changes"], "conditions": "W(C6H6)2 at 10 Pa for 2 s, then O2 at 100 Pa for 10 s, then CH3OH at 100 Pa for 10 s, each followed by 5 s in vacuum.", "method": {"slab": "The slab was cut from the crystal at rev-vdW-DF2's lattice (a = 3.172 Å), and is 6.7 Å thick, with its lowest 50% of atoms held.", "dft": "Plane-wave PAW DFT in our DFT code. Each adsorbed fragment and each step was calculated alone on a slab about 11 to 14 Å wide. Learned potentials proposed poses and paths, and rev-vdW-DF2 gave the structures and the adsorbates' harmonic vibrations. r²SCAN+rVV10, optB88-vdW and RPBE are single points on those. optB88-vdW is close kin to rev-vdW-DF2, so their agreement shows little. RPBE has no dispersion, and can leave a molecule unbound on those structures, which acts as a false barrier to its landing, so its kinetics means little for bulky precursors.", "network": "The steps were listed by rule: the loss of each ligand, the scissions of small fragments, chosen transfers of H and of ligands, and the ways to volatile products. A step outside that list may be faster. A metal complex or silane that any of our cycles doses is taken only in the pose in which it lands, even where a step makes it on the face. Some have a form that is lower by 0.2 to about 2 eV, so such a step can be far too slow. A larger ligand breaks down only by the one or two routes that a rough search with the learned potential PET-MAD found easiest, and takes H in one order. That choice matters: for one Ru precursor, adding other cycles' carbon fragments cut the growth 7 to 600 times, and the precursor's own deposition thousands of times.", "rates": "Harmonic transition-state theory, on the adsorbates' own modes less a saddle's lowest, with those under 50 cm⁻¹ raised to that, and ideal gases with their full entropy. There's no tunnelling, and equivalent paths count once. Diffusion and a molecule's landing in its adsorbed state are assumed to have no barrier. An atom joins or leaves a solid, with no barrier, as a bare adatom. On a flat face a lone one usually lies well above the solid, so the last ligand may leave more easily at a real step or island. A metal atom can also do so with one of the face's O, as at a kink, and in a further run with one halogen. Either can give etching, which may or may not be real. Where DFT's layers of a compound film's own elements, or of Al or Zn, gather into islands, atoms also pass straight between those and the solids, which can speed etching as well as growth, though a step's values are a lone adatom's. Other atoms first have to leave theirs.", "simulation": "Our own mean-field rate equations, with 15 sites a nm² and nothing fitted to measurements, ran from the clean face for up to 100 cycles. Residues can go on building up for thousands, so even a growth that isn't marked as still changing may later fall, or stop. By-products never return, one with a metal, Si or B but no C or H leaves no faster than its vapour pressure in that functional allows (where it isn't also a reactant, and the calculated solids and 100 Pa of O2 can make it up; RPBE's is often many powers of ten above the others', and can give false etching), and the face keeps its structure. In a cycle, residues stay on top and block the face, and a solid that their chemical potentials favour is only noted. The precursor was also run by itself, on the steps that all its cycles on this face share, and once more with its metal's carbides, nitrides, oxides and phosphides free to grow and one atomic layer of the film within reach. Any carbon of its own can also become graphite, with no barrier, in a third such run, and in no other. In those three its own O, and its N except on a nitride, are crowded as its other fragments are. No other solid has a surface of its own, so the model can miss the growth of an oxide that ends a real window. The cycles ended sooner only where they repeated exactly, or were very slow to integrate. Any others are marked as still changing if their deposit varied by over 5% plus 0.005 atoms a nm² in the last 30, unless they swing. A swing's mean can depend on the time steps. Bare foreign adatoms that are under 1e-20 a site name no solid, unless the face also holds islands of them, or bare carbon chains.", "crowding": "A fragment's binding weakens as in DFT's layers of it, or of one with the same two or more atoms other than H, and steeply beyond the densest, which a small cell can make too sharp for a large ligand. Any other, and NH3, is raised by the layer's spreading pressure times its van der Waals footprint, and if it's volatile by at most its binding. Any attraction in DFT's layers is left out, unless single atoms gather into islands. A gas with a calculated vapour pressure counts as volatile above 1e-4 Pa, a sharp switch that can itself start or stop the growth. Only this cycle's own layers lend their curves, so another cycle on this face may crowd the same fragment differently. A molecule that may lie on top of the layer takes almost no room, so one that evaporates slowly can pile up past a layer. A metal complex's saddle is raised as its reactants are, and any other by the mean of its two sides. There are no hydrogen bonds between unlike species, so NH3 and H2O are hindered too much. In 5678 of our rev-vdW-DF2 calculations of a fragment or a saddle in a layer of another, made after this rule was chosen, the mean rise was 0.52 eV, and 0.80 eV by this rule, whose mean error was 0.50 eV (77% of the rises' mean size). 40% of those layers were of O, CO, Cl or F, and 75% on pure metals. A full layer can jam, since a step's products need their whole size in it, which can give a false lack of growth. Growth can be very sensitive to those sizes: making one residue 7% smaller cut one cycle's a hundredfold, and giving fragments that differ only in H their own sizes, in place of one, moved some onsets by over 200 K, in several functionals alike. The model also assumes that H crowds only H, that bare metal atoms crowd only each other, that a co-reactant's own O, N, halogen, Si, B, Al or Zn species crowd only each other (but for O beside a halide or oxide precursor), and that all the rest crowd each other. In DFT's layers those groups do crowd each other. The assumption stands in for a real layer's defects and for reactions on top of it, so the groups' amounts can add up to more than a real face holds. One further run has a single group. Where a layer was calculated in two cells, and its lone fragment binds more strongly in the wider one than in the narrower, that gain is left out, as is any smaller repulsion."}, "checks_against_measurements": ["This model missed our pass mark against published processes (70% of each outcome right, and temperatures within 50 K, better than guessing their median and 75% in order). So did an earlier version, whose cases guided its changes. It ran at its own doses, on flat faces, and is fitted to no case, but wasn't built blind to any. Growth counted, self-limited or not, at any temperature that the paper tried, unless one foreign solid stayed favoured. The figures are rev-vdW-DF2's. Its new cases are too few for a pass. Of 6 processes that grew the metal, it grew it in 3, but all of those are just old cases with one more dose. In 6 that grew an oxide or a nitride, it grew no metal, but nothing else either. For 7 precursors, its temperatures of decomposition were a mean 219 K from the published ones (42% of the absolute temperature; +162 K with its sign), or 120 K (23%; +40 K) if their carbon can become graphite, against 85 K for guessing their median. Many of the published ones are only upper bounds, and one is disputed. On the old cases, which are no test of the changes, it grew the metal in 19 of the 24 that did (RPBE in 4, and rev-vdW-DF2 in 2 if every adsorbate crowds every other), and wrongly in 3 of the 11 that didn't. It was off by 78 K (16%; +58 K) in 18 lowest reported temperatures of growth, against 47 K for guessing, and by 267 K (50%; +255 K) in 8 of decomposition, or 126 K (24%; +37 K) with graphite, against 86 K. Temperatures outside 50 to 650 °C count as those ends, and without graphite 9 of the 15 precursors didn't decompose below 650 °C. Most of the processes that grew the metal burn the ligands of Ru, Rh or Ir, and none confirms the model's growth from a chloride, or of a silicide or an aluminide.", "The model also missed our pass mark on published processes for Co, Cu, Ni, Pt, W and four nitrides, with no silicide or aluminide among them. They were listed beforehand, but the model was then changed after runs on closely related cycles, and a few weren't calculated. In rev-vdW-DF2 it grew the metal in 13 of 15 that did (7 if every adsorbate crowds every other, and 4 in RPBE), though two of those were only a Cu precursor's own decomposition. The count stayed at 13 until more of nitrogen's steps were added, which made it 14, but that came after these results had been seen, so the gain is no test. It grew the metal in just 2 of 12 more that had been set aside as poorer tests. It grew a conducting nitride in 2 of 10 that did, and only from 450 °C. Of 28 that gave an oxide, another nitride or nothing, it wrongly grew the conductor in 11 (4 with that crowding), and nothing in 14. With O₂ or O₃ as the only co-reactant, all 12 processes of Co, Cu, Ni and W really gave oxides, but it gave the metal in 7. It was off by a mean 122 K (23% of the absolute temperature; +89 K with its sign) in 11 lowest reported temperatures of growth, most of all on the nitrides, against 79 K for guessing their median. In 11 temperatures of decomposition, many only bounds and none on Cu or Ni, it was off by 264 K (51%; +264 K), or 135 K (26%; +84 K) with graphite, against 66 K. Those figures count as 650 °C the 2 that didn't grow below that, and the 7 that didn't decompose (1 with graphite).", "Against the tabulated enthalpies of 26 whole reactions of 12 precursors (halides, carbonyls and RuO₄), for each molecule of precursor, the mean absolute error was 1.57 eV (47% of the mean size) in rev-vdW-DF2, 1.59 (47%) in r²SCAN+rVV10, 1.94 (57%) in optB88-vdW and 1.76 (52%) in RPBE. Every one was too far uphill in every method, so the methods' spread doesn't show this error. VASP repeated three of them in all but RPBE, and was a further 0.05 to 0.36 eV uphill (2% to 13% of the error). In rev-vdW-DF2, 93 differences between them of over 0.3 eV (5.1 on average) were 15% off, and 95% had the right sign. So rev-vdW-DF2 missed our pass mark (0.5 eV and 15%). For 3 that burn two precursors' ligands, the mean absolute error was 5.53 eV (8.9% of the mean size) in rev-vdW-DF2, 4.46 (7.1%) in r²SCAN+rVV10, 5.67 (9.1%) in optB88-vdW and 4.88 (7.8%) in RPBE. So rev-vdW-DF2 missed our pass mark (the same).", "Against 15 barriers of small molecules on Ru, Rh, Ir and NiAl, derived from measurements (three are those of functionals that match molecular beams, one of them RPBE), the mean absolute error was 0.41 eV (46% of the mean size) in rev-vdW-DF2, 0.50 (55%) in r²SCAN+rVV10, 0.35 (39%) in optB88-vdW and 0.16 (18%) in RPBE. On average rev-vdW-DF2 put the 7 from the gas 0.56 eV (77%) too low, the 5 splittings on the surface 0.29 eV (31%) too low and the 3 recombinations 0.28 eV (22%) too high. In rev-vdW-DF2, 29 differences between them of over 0.2 eV (0.87 on average) were 58% off, and 86% had the right sign. So rev-vdW-DF2 missed our pass mark (0.2 eV and 25%, with differences under 50% off and 85% right in sign). RPBE met it. Trends between faces are barely tested. No measured case had a halogen, a precursor or a large ligand, or was on Mo or a silicide.", "Against 9 binding energies of H, O and small molecules on Ru, Rh and Ir, derived from measurements, the mean absolute error was 0.33 eV (29% of the mean size) in rev-vdW-DF2, 0.49 (43%) in r²SCAN+rVV10, 0.33 (29%) in optB88-vdW and 0.29 (25%) in RPBE. In rev-vdW-DF2, all of them were too strong. RPBE's error is mostly that of NH₃ and two alkanes, which it binds too weakly or not at all. In rev-vdW-DF2, 7 differences between them of over 0.2 eV (0.61 on average) were 25% off, and 100% had the right sign. So rev-vdW-DF2 missed our pass mark (0.2 eV and 25%, with differences under 50% off and 85% right in sign). Trends between faces are barely tested. No measured case had a halogen, a precursor or a large ligand, or was on Mo or a compound."], "this_network": {"fragments": 73, "steps": {"with a saddle": 125, "with an estimated top": 4}, "layers": 11}, "how_steps_are_given": "Each functional's list is the reaction energy and the barrier (electronic, in eV), and log10 of the rate constant per second at 200, 300 and 400 °C. All are for the bare face, and count from reactants that lie apart, so crowding changes them. A rate is the constant times each reactant's coverage, and a landing's is for one site at its dose's pressure. The bonds and the prefactor are rev-vdW-DF2's, and the prefactor goes with the electronic barrier at 300 °C. The lists of fastest steps rank only scissions, chosen transfers and desorption, and not additions or most other reverse steps, which may be faster.", "cycle": {"simulation": "rev-vdW-DF2's at 475 °C", "outcome": "self-limited growth", "its last cycle's balance for each W atom, to two figures, without traces but with side reactions, which an endless supply of gas can make huge": "W(C6H6)2(g) + 1500 CH3OH(g) + 69 O2(g) → W(s) + 0.95 C6H6(g) + 130 CO2(g) + 0.12 HCHO(g) + 1400 CO(g) + 3000 H2(g)", "route": "One closed route along that cycle's net flows, for one unit of W. Others run beside it, so its net reaction needn't be the balance. On balance this route takes up no CH3OH.", "net": {"reaction": "W(C6H6)2(g) + 6 O2(g) → W(s) + 12 CO(g) + 6 H2(g)", "electronic energy, and free energy at 200, 300 and 400 °C with each gas at 1 bar, in eV": {"rev-vdW-DF2": [-11.3, -20.8, -22.46, -24.12], "r²SCAN+rVV10": [-10.08, -19.58, -21.24, -22.9], "optB88-vdW": [-12.2, -21.71, -23.36, -25.02], "RPBE": [-12.58, -22.09, -23.74, -25.4]}, "agreement": "The functionals agree on the sign at 300 °C, where they differ by up to 2.50 eV, or 11% of its mean size.", "by_other_methods": {"about": "Enthalpy at 298 K, partly from measurement. The gases and the solid's free atoms are in each method, in Gaussians, with rev-vdW-DF2's vibrations. The atoms condense by their elements' measured enthalpies of sublimation (CRC Handbook, 2000), and a compound forms from its elements in rev-vdW-DF2. It has no spin–orbit coupling, whose lowering of a heavy atom would put deposition further downhill. No rate or simulation uses it. Against the tabulated enthalpies of 12 reductions of gaseous halides and oxides by H₂, the mean absolute error was 0.46 eV (20% of the mean size) in ωB97M-V, 0.55 (23%) in ωB97M(2) and 0.35 (15%) in CCSD(T). So ωB97M-V missed our pass mark (0.5 eV and 15%). On the 26 reactions by which the slabs' methods were checked, the mean absolute error was 0.72 eV (21% of the mean size) in ωB97M-V, 0.85 (25%) in ωB97M(2) and 0.32 (9.4%) in CCSD(T). On the 3 that burn ligands, the mean absolute error was 1.68 eV (2.7% of the mean size) in ωB97M-V, 1.68 (2.7%) in ωB97M(2) and 0.32 (2.1%) in CCSD(T) (on the 1 that gave a value). No scored case had Rh or Ir.", "enthalpy_at_25_°C_eV": {"CCSD(T)": -17.99, "ωB97M-V": -17.52, "ωB97M(2)": -16.61}}}, "doses": [{"dose": "W(C6H6)2", "sum": "W(C6H6)2(g) + 12 O* → W(s) + 12 CO(g) + 6 H2(g)", "steps": [{"step": "W(C6H6)2(g) → W(C6H6)2*", "rev-vdW-DF2": [-1.89, 0.0, 3.6, 3.6, 3.6], "r²SCAN+rVV10": [-2.2, 0.0, 3.6, 3.6, 3.6], "optB88-vdW": [-1.69, 0.0, 3.6, 3.6, 3.6], "RPBE": [-0.03, 0.0, 1.2, 1.1, 1.2]}, {"step": "W(C6H6)2* → W(cyclo[CCHCHCHCHCH])(C6H6)* + H*", "rev-vdW-DF2": [-4.67, 0.62, 7.3, 8.2, 8.9], "r²SCAN+rVV10": [-5.17, 0.58, 7.7, 8.6, 9.2], "optB88-vdW": [-4.54, 0.68, 6.7, 7.7, 8.4], "RPBE": [-3.76, 0.66, 7.0, 7.9, 8.6], "bonds_at_the_saddle": "C–H 1.58 Å", "log10_prefactor": 13.7}, {"step": "W(cyclo[CCHCHCHCHCH])(C6H6)* → W(C6H6)* + cyclo[CCHCHCHCHCH]*", "rev-vdW-DF2": [0.29, 0.99, 2.4, 4.4, 5.8], "r²SCAN+rVV10": [0.24, 1.16, 0.7, 3.0, 4.6], "optB88-vdW": [0.33, 0.84, 4.1, 5.8, 7.0], "RPBE": [0.33, 0.49, 7.8, 8.9, 9.6], "bonds_at_the_saddle": "W–C 3.14 Å", "log10_prefactor": 13.2}, {"step": "W(C6H6)* → W(cyclo[CCHCHCHCHCH])* + H*", "rev-vdW-DF2": [-0.55, 0.86, 5.7, 7.1, 8.0], "r²SCAN+rVV10": [-0.67, 0.93, 4.9, 6.4, 7.5], "optB88-vdW": [-0.53, 0.89, 5.3, 6.8, 7.8], "RPBE": [-0.56, 0.9, 5.3, 6.8, 7.8], "bonds_at_the_saddle": "C–H 1.68 Å", "log10_prefactor": 14.7}, {"step": "W(cyclo[CCHCHCHCHCH])* → W* + cyclo[CCHCHCHCHCH]*", "rev-vdW-DF2": [0.47, 0.81, 4.3, 5.8, 6.9], "r²SCAN+rVV10": [0.5, 0.92, 3.1, 4.8, 6.1], "optB88-vdW": [0.39, 0.72, 5.2, 6.6, 7.6], "RPBE": [0.34, 0.76, 4.8, 6.3, 7.3], "bonds_at_the_saddle": "W–C 2.65 Å", "log10_prefactor": 12.9}, {"step": "cyclo[CCHCHCHCHCH]* → CHCHCHCHCCH*", "times": "2", "rev-vdW-DF2": [-1.36, 0.68, 6.4, 7.5, 8.3], "r²SCAN+rVV10": [-1.63, 0.62, 7.0, 8.0, 8.8], "optB88-vdW": [-1.19, 0.76, 5.5, 6.8, 7.7], "RPBE": [-1.3, 0.73, 5.8, 7.0, 7.9], "bonds_at_the_saddle": "C–C 1.99 Å", "log10_prefactor": 13.5}, {"step": "CHCHCHCHCCH* → CHCCHCHCCH* + H*", "times": "2", "rev-vdW-DF2": [-1.1, 0.47, 8.9, 9.7, 10.2], "r²SCAN+rVV10": [-1.24, 0.48, 8.9, 9.7, 10.2], "optB88-vdW": [-1.13, 0.5, 8.7, 9.5, 10.0], "RPBE": [-1.23, 0.54, 8.2, 9.1, 9.8], "bonds_at_the_saddle": "C–H 1.46 Å", "log10_prefactor": 13.9}, {"step": "CHCCHCHCCH* → CHCCHCHC* + CH*", "times": "2", "rev-vdW-DF2": [-0.09, 1.0, 3.0, 4.8, 6.1], "r²SCAN+rVV10": [-0.24, 0.99, 3.1, 4.9, 6.2], "optB88-vdW": [-0.05, 1.05, 2.4, 4.3, 5.7], "RPBE": [-0.01, 1.13, 1.5, 3.6, 5.0], "bonds_at_the_saddle": "C–C 2.05 Å", "log10_prefactor": 13.6}, {"step": "CHCCHCHC* → CCHCHC* + CH*", "times": "2", "rev-vdW-DF2": [-0.34, 0.93, 4.2, 5.8, 7.0], "r²SCAN+rVV10": [-0.53, 0.94, 4.1, 5.8, 6.9], "optB88-vdW": [-0.33, 0.95, 4.0, 5.7, 6.9], "RPBE": [-0.42, 0.95, 4.0, 5.7, 6.9], "bonds_at_the_saddle": "C–C 2.03 Å", "log10_prefactor": 14.0}, {"step": "CCHCHC* → CCHCC* + H*", "times": "2", "rev-vdW-DF2": [-0.03, 0.98, 3.6, 5.2, 6.4], "r²SCAN+rVV10": [-0.11, 1.03, 3.1, 4.8, 6.0], "optB88-vdW": [0.05, 1.07, 2.7, 4.5, 5.7], "RPBE": [0.05, 1.08, 2.6, 4.4, 5.6], "bonds_at_the_saddle": "C–H 1.41 Å", "log10_prefactor": 13.9}, {"step": "CCHCC* → CHC* + C2*", "times": "2", "rev-vdW-DF2": [-1.31, 0.26, 10.4, 10.8, 11.1], "r²SCAN+rVV10": [-1.62, 0.16, 11.5, 11.7, 11.9], "optB88-vdW": [-1.29, 0.31, 9.8, 10.4, 10.7], "RPBE": [-1.33, 0.33, 9.7, 10.2, 10.6], "bonds_at_the_saddle": "C–C 1.80 Å", "log10_prefactor": 13.1}, {"step": "CHC* → C2* + H*", "times": "2", "rev-vdW-DF2": [-0.15, 1.0, 3.8, 5.5, 6.7], "r²SCAN+rVV10": [-0.28, 1.04, 3.5, 5.2, 6.4], "optB88-vdW": [-0.13, 1.04, 3.5, 5.2, 6.4], "RPBE": [-0.12, 1.08, 3.0, 4.9, 6.1], "bonds_at_the_saddle": "C–H 1.61 Å", "log10_prefactor": 14.3}, {"step": "C2* + O* → CCO*", "times": "4", "rev-vdW-DF2": [2.29, 2.89, -17.4, -12.1, -8.3], "r²SCAN+rVV10": [2.57, 3.2, -20.7, -14.8, -10.6], "optB88-vdW": [2.31, 2.9, -17.4, -12.1, -8.3], "RPBE": [2.12, 2.87, -17.2, -11.9, -8.1], "bonds_at_the_saddle": "C–O 1.58 Å", "log10_prefactor": 13.4}, {"step": "CCO* → CO* + C*", "times": "4", "rev-vdW-DF2": [-0.27, 0.83, 4.9, 6.5, 7.6], "r²SCAN+rVV10": [-0.43, 0.89, 4.3, 6.0, 7.1], "optB88-vdW": [-0.26, 0.77, 5.6, 7.0, 8.0], "RPBE": [-0.22, 0.62, 7.2, 8.3, 9.2], "bonds_at_the_saddle": "C–C 1.76 Å", "log10_prefactor": 13.8}, {"step": "CH* → C* + H*", "times": "4", "rev-vdW-DF2": [0.11, 1.28, 0.6, 2.8, 4.4], "r²SCAN+rVV10": [0.01, 1.27, 0.7, 2.9, 4.4], "optB88-vdW": [0.17, 1.33, 0.1, 2.3, 4.0], "RPBE": [0.25, 1.32, 0.2, 2.5, 4.1], "bonds_at_the_saddle": "C–H 1.58 Å", "log10_prefactor": 14.1}, {"step": "C* + O* → CO*", "times": "8", "rev-vdW-DF2": [1.85, 2.49, -13.0, -8.4, -5.2], "r²SCAN+rVV10": [2.06, 2.76, -15.9, -10.8, -7.2], "optB88-vdW": [1.81, 2.45, -12.6, -8.0, -4.9], "RPBE": [1.53, 2.36, -11.6, -7.2, -4.2], "bonds_at_the_saddle": "C–O 1.88 Å", "log10_prefactor": 13.5}, {"step": "CO* → CO(g)", "times": "12", "rev-vdW-DF2": [2.05, 2.05, -5.1, -1.4, 1.2], "r²SCAN+rVV10": [2.33, 2.33, -8.1, -3.9, -1.0], "optB88-vdW": [1.95, 1.95, -4.0, -0.5, 1.9], "RPBE": [1.52, 1.52, 0.5, 3.2, 5.1], "log10_prefactor": 16.6}, {"step": "2 H* → H2*", "times": "6", "rev-vdW-DF2": [1.03, 1.07, 2.5, 4.6, 6.0], "r²SCAN+rVV10": [1.21, 1.23, 0.6, 3.0, 4.8], "optB88-vdW": [1.0, 1.05, 2.8, 4.7, 6.1], "RPBE": [1.01, 1.06, 2.7, 4.7, 6.1], "bonds_at_the_saddle": "H–H 1.05 Å", "log10_prefactor": 14.0}, {"step": "H2* → H2(g)", "times": "6", "rev-vdW-DF2": [0.43, 0.43, 10.3, 11.0, 11.5], "r²SCAN+rVV10": [0.58, 0.58, 8.8, 9.7, 10.4], "optB88-vdW": [0.37, 0.37, 11.0, 11.5, 11.9], "RPBE": [0.25, 0.25, 12.2, 12.6, 12.8], "log10_prefactor": 14.8}, {"step": "W* → W(s)", "reaction_energy_eV": {"rev-vdW-DF2": -1.3, "r²SCAN+rVV10": -1.36, "optB88-vdW": -1.22, "RPBE": -1.2}}]}, {"dose": "O2", "sum": "6 O2(g) → 12 O*", "steps": [{"step": "O2(g) → O2*", "times": "6", "rev-vdW-DF2": [-1.62, 0.0, 5.2, 5.1, 5.1], "r²SCAN+rVV10": [-1.41, 0.0, 5.2, 5.1, 5.1], "optB88-vdW": [-1.65, 0.0, 5.2, 5.1, 5.1], "RPBE": [-1.17, 0.0, 5.2, 5.1, 5.1]}, {"step": "O2* → 2 O*, with no saddle by assumption", "times": "6", "note": "Many starts of O2* fell apart as they relaxed on the learned potential PET-MAD, so the simulation lets it split and rejoin with no saddle, beside any path that has one. DFT didn't test that.", "reaction_energy_eV": {"rev-vdW-DF2": -6.97, "r²SCAN+rVV10": -7.58, "optB88-vdW": -6.98, "RPBE": -6.43}}]}]}, "competing_reactions": {"fastest_steps_of_each_reactant_and_ligand": {"W(C6H6)2*": [{"step": "W(C6H6)2* → W(cyclo[CCHCHCHCHCH])(C6H6)* + H*", "values": "as above"}, {"step": "W(C6H6)2* → W(C6H6)* + C6H6*", "note": "Its top isn't a converged saddle, but is held where a learned potential's was.", "rev-vdW-DF2": [-4.34, 2.4, 4.0, 5.1], "r²SCAN+rVV10": [-4.84, 0.85, 3.0, 4.5, 5.5], "optB88-vdW": [-4.17, 0.89, 2.6, 4.1, 5.2], "RPBE": [-3.4, 0.77, 3.9, 5.2, 6.2], "log10_prefactor": 12.0}, {"step": "W(C6H6)2* + O* → W(cyclo[CCHCHCHCHCH])(C6H6)* + OH*", "rev-vdW-DF2": [-3.38, 1.33, -0.5, 1.7, 3.3], "r²SCAN+rVV10": [-3.76, 1.44, -1.7, 0.7, 2.5], "optB88-vdW": [-3.27, 1.35, -0.8, 1.5, 3.1], "RPBE": [-2.47, 1.38, -1.1, 1.3, 2.9], "bonds_at_the_saddle": "C–H 1.45 Å, H–O 1.18 Å", "log10_prefactor": 13.4}, {"step": "W(C6H6)2* → W(C6H6)2(g)", "rev-vdW-DF2": [1.89, 1.89, -4.3, -0.8, 1.7], "r²SCAN+rVV10": [2.2, 2.2, -7.7, -3.6, -0.7], "optB88-vdW": [1.69, 1.69, -2.2, 1.0, 3.2], "RPBE": [0.03, 0.03, 13.0, 13.1, 13.1], "log10_prefactor": 15.8}], "O2*": [{"step": "O2* → 2 O*, with no saddle by assumption", "values": "as above"}, {"step": "O2* → 2 O*", "rev-vdW-DF2": [-6.97, 0.11, 11.4, 11.6, 11.7], "r²SCAN+rVV10": [-7.58, 0.09, 11.6, 11.8, 11.9], "optB88-vdW": [-6.98, 0.1, 11.5, 11.6, 11.8], "RPBE": [-6.43, 0.18, 10.6, 10.9, 11.2], "bonds_at_the_saddle": "O–O 1.30 Å", "log10_prefactor": 12.5}, {"step": "O2* → O2(g)", "rev-vdW-DF2": [1.62, 1.62, -0.9, 2.0, 4.0], "r²SCAN+rVV10": [1.41, 1.41, 1.3, 3.8, 5.5], "optB88-vdW": [1.65, 1.65, -1.2, 1.7, 3.7], "RPBE": [1.17, 1.17, 3.9, 5.9, 7.3], "log10_prefactor": 16.2}], "CH3OH*": [{"step": "CH3OH* → CH3O* + H*", "rev-vdW-DF2": [-1.48, 0.32, 10.9, 11.2, 11.4], "r²SCAN+rVV10": [-1.67, 0.31, 10.9, 11.2, 11.4], "optB88-vdW": [-1.46, 0.37, 10.3, 10.7, 11.0], "RPBE": [-1.22, 0.47, 9.3, 9.9, 10.3], "bonds_at_the_saddle": "O–H 1.19 Å", "log10_prefactor": 14.0}, {"step": "CH3OH* → CH3OH(g)", "rev-vdW-DF2": [0.9, 0.9, 7.2, 8.7, 9.7], "r²SCAN+rVV10": [1.05, 1.05, 5.6, 7.4, 8.6], "optB88-vdW": [0.92, 0.92, 7.0, 8.5, 9.6], "RPBE": [0.32, 0.32, 13.0, 13.1, 13.1], "log10_prefactor": 16.6}, {"step": "CH3OH* → CH2OH* + H*", "rev-vdW-DF2": [-0.6, 0.72, 5.8, 6.8, 7.6], "r²SCAN+rVV10": [-0.8, 0.72, 5.8, 6.9, 7.6], "optB88-vdW": [-0.48, 0.82, 4.7, 6.0, 6.9], "RPBE": [-0.35, 3.8, 5.2, 6.2], "bonds_at_the_saddle": "C–H 1.46 Å", "log10_prefactor": 13.2}], "C6H6*": [{"step": "C6H6* → cyclo[CCHCHCHCHCH]* + H*", "rev-vdW-DF2": [-0.04, 0.84, 5.8, 7.1, 8.1], "r²SCAN+rVV10": [-0.09, 5.1, 6.5, 7.6], "optB88-vdW": [-0.04, 0.87, 5.5, 6.9, 7.9], "RPBE": [-0.03, 0.89, 5.3, 6.7, 7.7], "bonds_at_the_saddle": "C–H 1.68 Å", "log10_prefactor": 14.5}, {"step": "C6H6* → CHCHCHCHCHCH*", "rev-vdW-DF2": [-0.45, 0.97, 3.1, 4.8, 6.0], "r²SCAN+rVV10": [-0.64, 0.99, 2.8, 4.6, 5.8], "optB88-vdW": [-0.32, 1.0, 2.7, 4.5, 5.7], "RPBE": [-0.34, 1.0, 2.7, 4.4, 5.7], "bonds_at_the_saddle": "C–C 1.96 Å", "log10_prefactor": 13.3}, {"step": "C6H6* + O* → cyclo[CCHCHCHCHCH]* + OH*", "rev-vdW-DF2": [1.24, 1.49, -2.0, 0.6, 2.4], "r²SCAN+rVV10": [1.31, 1.59, -3.1, -0.3, 1.7], "optB88-vdW": [1.23, 1.54, -2.5, 0.2, 2.0], "RPBE": [1.26, 1.58, -3.0, -0.2, 1.7], "bonds_at_the_saddle": "C–H 1.58 Å, H–O 1.16 Å", "log10_prefactor": 13.7}, {"step": "C6H6* → C6H6(g)", "rev-vdW-DF2": [2.53, 2.53, -10.4, -5.7, -2.4], "r²SCAN+rVV10": [2.95, 2.95, -14.9, -9.3, -5.5], "optB88-vdW": [2.29, 2.29, -7.8, -3.5, -0.6], "RPBE": [0.97, 0.97, 6.2, 8.0, 9.3], "log10_prefactor": 16.6}]}, "the_precursor_alone": {"about": "One dose and purge of the precursor on the clean face at 400 °C, in rev-vdW-DF2's simulation.", "gases_given_off_less_taken_up_per_nm2": {"H2(g)": 7.0, "W(C6H6)2(g)": -1.5, "C6H6(g)": 0.73}, "left_on_each_nm2": {"C2*": 7.0}, "one_of_its_routes": "W(C6H6)2(g) → W(s) + C6H6(g) + 3 H2(g) + 3 C2*", "steps": [{"step": "W(C6H6)2(g) → W(C6H6)2*", "values": "as above"}, {"step": "W(C6H6)2* → W(cyclo[CCHCHCHCHCH])(C6H6)* + H*", "values": "as above"}, {"step": "W(cyclo[CCHCHCHCHCH])(C6H6)* → W(C6H6)* + cyclo[CCHCHCHCHCH]*", "values": "as above"}, {"step": "W(C6H6)* → W* + C6H6*", "rev-vdW-DF2": [-0.04, 0.43, 8.0, 8.9, 9.5], "r²SCAN+rVV10": [-0.08, 0.52, 6.9, 8.0, 8.8], "optB88-vdW": [-0.1, 0.33, 9.0, 9.7, 10.2], "RPBE": [-0.19, 0.36, 8.7, 9.5, 10.0], "bonds_at_the_saddle": "W–C 3.37 Å", "log10_prefactor": 12.6}, {"step": "C6H6* → C6H6(g)", "values": "as above"}, {"step": "cyclo[CCHCHCHCHCH]* → CHCHCHCHCCH*", "values": "as above"}, {"step": "CHCHCHCHCCH* → CHCCHCHCCH* + H*", "values": "as above"}, {"step": "CHCCHCHCCH* → CHCCHCHC* + CH*", "values": "as above"}, {"step": "CHCCHCHC* → CCHCHC* + CH*", "values": "as above"}, {"step": "CCHCHC* → CCHCC* + H*", "values": "as above"}, {"step": "CCHCC* → CHC* + C2*", "values": "as above"}, {"step": "CHC* → C2* + H*", "values": "as above"}, {"step": "CH* → C* + H*", "times": "2", "values": "as above"}, {"step": "2 C* → C2*", "rev-vdW-DF2": [-0.17, 1.71, -4.8, -1.7, 0.5], "r²SCAN+rVV10": [-0.07, 1.87, -6.5, -3.1, -0.7], "optB88-vdW": [-0.24, 1.65, -4.1, -1.1, 1.0], "RPBE": [-0.37, 1.5, -2.5, 0.2, 2.2], "bonds_at_the_saddle": "C–C 2.04 Å", "log10_prefactor": 13.4}, {"step": "2 H* → H2*", "times": "3", "values": "as above"}, {"step": "H2* → H2(g)", "times": "3", "values": "as above"}, {"step": "W* → W(s)", "values": "as above"}]}, "by_thermodynamics": {"about": "Each reactant's most favourable overall reaction by itself or with the film, whatever its rate, among the calculated solids and this network's gases, by rev-vdW-DF2's free energy at 300 °C.", "W(C6H6)2": {"reaction": "11 W(s) + W(C6H6)2(g) → 12 WC(s) + 6 H2(g)", "electronic energy, and free energy at 200, 300 and 400 °C with each gas at 1 bar, in eV": {"rev-vdW-DF2": [-8.59, -12.39, -12.88, -13.36], "r²SCAN+rVV10": [-8.09, -11.89, -12.38, -12.86], "optB88-vdW": [-8.11, -11.91, -12.4, -12.88], "RPBE": [-4.4, -8.21, -8.69, -9.18]}, "agreement": "The functionals agree on the sign at 300 °C, where they differ by up to 4.19 eV, or 36% of its mean size."}, "O2": {"reaction": "0.7234 W(s) + O2(g) → 0.04255 W17O47(s)", "electronic energy, and free energy at 200, 300 and 400 °C with each gas at 1 bar, in eV": {"rev-vdW-DF2": [-6.19, -5.28, -5.1, -4.92], "r²SCAN+rVV10": [-6.32, -5.42, -5.24, -5.06], "optB88-vdW": [-6.47, -5.56, -5.38, -5.2], "RPBE": [-5.42, -4.51, -4.33, -4.15]}, "agreement": "The functionals agree on the sign at 300 °C, where they differ by up to 1.05 eV, or 21% of its mean size."}, "CH3OH": {"reaction": "1.362 W(s) + CH3OH(g) → 0.02128 W17O47(s) + WC(s) + 2 H2(g)", "electronic energy, and free energy at 200, 300 and 400 °C with each gas at 1 bar, in eV": {"rev-vdW-DF2": [-1.29, -1.99, -2.04, -2.11], "r²SCAN+rVV10": [-1.2, -1.9, -1.96, -2.02], "optB88-vdW": [-1.41, -2.11, -2.16, -2.23], "RPBE": [-0.6, -1.29, -1.35, -1.41]}, "agreement": "The functionals agree on the sign at 300 °C, where they differ by up to 0.81 eV, or 43% of its mean size."}}, "decomposition_in_the_gas": {"method": "Single points in Gaussian bases in our DFT code, on PBE0-D3(BJ) structures, for the single steps that a search with the learned potential OrbMol-v2 found likeliest. Saddles have transition-state theory's rates, and bonds that break without one a ceiling, from rejoining at every collision. The rates are for 10 Pa of the vapour in 100 Pa of N2, and are forward ones alone, so less is lost where the products rejoin. Surfaces, chains and routes of several steps aren't counted, and can be far faster. Against 5 measured rates of silanes' and aluminium alkyls' eliminations at high pressure, the rates were off by a mean factor of 18.1 in ωB97M-V, 19.8 in PBE0-D3(BJ) and 86.0 in r²SCAN-D4. As free-energy barriers, in ωB97M-V, 8 differences between them of over 0.2 eV (0.68 on average) were 29% off, and 100% had the right sign. So ωB97M-V missed our pass mark (tenfold, with differences under 50% off and 85% right in sign). No transition metal's rate was checked, nor the slowing at low pressure. These rates aren't in the simulation.", "W(C6H6)2": {"fastest_at_400_°C": "W(C6H6)2 → W(C6H6) + C6H6", "log10 of a ceiling on the calculated channels' forward rate per second at 200, 300 and 400 °C": {"ωB97M-V": [-22.9, -15.5, -10.2], "PBE0-D3(BJ)": [-22.8, -15.4, -10.2], "r²SCAN-D4": [-22.5, -15.1, -10.0], "ωB97M(2)": [-27.0, -18.9, -13.1]}}, "O2": {"fastest_at_400_°C": "O2 → 2 O", "log10 of a ceiling on the calculated channels' forward rate per second at 200, 300 and 400 °C": {"ωB97M-V": [-48.3, -38.7, -32.0], "PBE0-D3(BJ)": [-49.1, -39.4, -32.5], "r²SCAN-D4": [-51.4, -41.2, -34.1], "ωB97M(2)": [-47.9, -38.4, -31.7], "CCSD(T)": [-45.8, -36.6, -30.2]}}, "CH3OH": {"fastest_at_400_°C": "CH3OH → CH3 + OH", "log10 of a ceiling on the calculated channels' forward rate per second at 200, 300 and 400 °C": {"ωB97M-V": [-27.2, -20.1, -15.0], "PBE0-D3(BJ)": [-26.3, -19.3, -14.4], "r²SCAN-D4": [-24.5, -17.9, -13.2], "ωB97M(2)": [-27.5, -20.3, -15.2], "CCSD(T)": [-26.8, -19.7, -14.8]}}}}, "simulated_growth": {"about": "Simulated every 25 °C. Growth is the metal's atoms a nm² in the last cycle, and counts from 0.15. It's unlimited, as in chemical vapour deposition, if it's over 30 or if a dose of the precursor by itself still deposits over a quarter as much after 200 to 1,900 s of it, on the shared steps, which lack any traps or routes that this cycle's add. That deposit may then still be changing, by tenfold or more. What one reactant deposits otherwise is named at about that share, and etching is a net loss of the metal. Such rates assume an endless supply of gas. Self-limited growth needn't be saturated, since the cycle may clear the residues that stop a reactant by itself. A window is where growth is self-limited, the metal's share of the deposit is within 9 at.% of the film's, the precursor doesn't go on depositing with its residues, and no foreign solid is named. One is named only if it's favoured at the end of every dose (in unlimited growth, of the precursor's), among the elements and the incomplete set of compounds, nearly all binary, that were calculated. The face also has to hold over one atom a nm² of each of its foreign elements, even if only in whole ligands, so a solid may be favoured within a window too. Of several, the one that gains most for each of its atoms is named, though another may be more stable. All four functionals put every checked deposition from a halide, a carbonyl or RuO4 too far uphill, by about half of its enthalpy's mean size, so a lack of growth, or etching, may be false even where they agree.", "doubt": "The precursor's carbon has no sink in the model's main runs, so any that stays shuts the face, and limits the growth by assumption. A lack of deposition by the precursor alone, or a window's upper end, is therefore no sign that it's stable. In the other limit, if its carbon can also become graphite with no barrier, which may be too easy, the precursor alone first goes on depositing at 200 °C in rev-vdW-DF2. Only bare C atoms and chains become graphite, so any other fragments can jam the face, and delay that by over 100 K. Near or below the simulated amounts of O*, DFT's layers rebuild the face or react, so their saturation is unsure, and a real face may go on reacting.", "rev-vdW-DF2": {"outcomes": {"50 to 175 °C": "no growth of W, with solid W17O47 favoured", "200 to 450 °C": "no growth of W", "475 to 650 °C": "self-limited growth"}, "°C": [100, 150, 200, 250, 300, 350, 400], "W in a cycle": [0, 0, 0.016, 0.0087, 0.0066, 0.0061, 0.017], "W from the precursor alone, with no sink for its carbon": [0, 0, 0, 0, 0, 0, 0], "W from the precursor alone, if its residues can form solids, and its carbon graphite, with no barrier": [0, 0, 3.9, 260, 720, 500, 290], "C left in broken ligands by its first dose": [8.3, 8.3, 8.3, 15, 14, 14, 14], "at_400_°C_where_the_cycles_give_no_growth": {"left_on_each_nm2": {"O*": 14, "C2*": 6.9, "C*": 0.13}, "most_limiting_step": "C* + O* → CO*, in the dose and purge of O2. Its barrier on the bare face is 2.49 eV. Made ten times faster both ways, it raises the growth a few cycles later from 0.017 to 0.071, the most of 38 tried that pile up no residue. Over the last 20 of 200 more cycles the mean growth is 0.071 with that haste, and 0.017 without."}}, "r²SCAN+rVV10": {"outcomes": {"50 to 75 °C": "no growth of W, with solid WO3 favoured", "100 to 225 °C": "no growth of W, with solid W17O47 favoured", "250 °C": "self-limited growth", "275 to 325 °C": "no growth of W", "350 °C": "no growth of W, with solid WO2 favoured", "375 to 550 °C": "no growth of W", "575 to 650 °C": "self-limited growth"}, "°C": [100, 150, 200, 250, 300, 350, 400], "W in a cycle": [0, 0, 0, 0.16, 0, 0, 0], "W from the precursor alone, with no sink for its carbon": [0, 0, 0, 0.021, 0, 0, 0], "W from the precursor alone, if its residues can form solids, and its carbon graphite, with no barrier": [0, 0, 0.024, 1.6, 90, 140, 100], "still_changing_in_the_last_cycle": "250 °C", "C left in broken ligands by its first dose": [8.3, 8.3, 8.3, 12, 13, 14, 14], "at_225_°C_where_the_cycles_give_no_growth": {"left_on_each_nm2": {"O*": 19, "H*": 5.8, "WO(C6H6)*": 1.9}}}, "optB88-vdW": {"outcomes": {"50 to 175 °C": "no growth of W, with solid W17O47 favoured", "200 °C": "no growth of W", "225 to 250 °C": "no growth of W, with solid W17O47 favoured", "275 to 425 °C": "no growth of W", "450 to 650 °C": "self-limited growth"}, "°C": [100, 150, 200, 250, 300, 350, 400], "W in a cycle": [0, 0, 0.1, 0.01, 0.011, 0.0088, 0.052], "W from the precursor alone, with no sink for its carbon": [0, 0, 0, 0, 0, 0, 0], "W from the precursor alone, if its residues can form solids, and its carbon graphite, with no barrier": [0, 1.4, 15, 140, 180, 120, 79], "C left in broken ligands by its first dose": [8.3, 14, 14, 14, 13, 13, 13], "at_400_°C_where_the_cycles_give_no_growth": {"left_on_each_nm2": {"O*": 14, "C2*": 6.8, "C*": 0.18}, "most_limiting_step": "C* + O* → CO*, in the dose and purge of O2. Its barrier on the bare face is 2.45 eV. Made ten times faster both ways, it raises the growth a few cycles later from 0.052 to 0.15, the most of 34 tried that pile up no residue. Over the last 20 of 200 more cycles the mean growth is 0.15 with that haste, and 0.052 without."}}, "RPBE": {"outcomes": {"50 to 150 °C": "no growth of W, with solid W17O47 favoured", "175 to 650 °C": "no growth of W"}, "°C": [100, 150, 200, 250, 300, 350, 400], "W in a cycle": [0, 0, 0, 0, 0, 0, 0.0055], "W from the precursor alone, with no sink for its carbon": [0, 0, 0, 0, 0, 0, 0.0057], "W from the precursor alone, if its residues can form solids, and its carbon graphite, with no barrier": [0, 0, 0, 0, 0, 0, 0.0057], "C left in broken ligands by its first dose": [0, 0, 0, 0.0078, 0.019, 0.04, 0.078], "at_400_°C_where_the_cycles_give_no_growth": {"left_on_each_nm2": {"O*": 14, "C2*": 3.2, "C*": 0.32}, "most_limiting_step": "W(C6H6)2* → W(cyclo[CCHCHCHCHCH])(C6H6)* + H*, in the dose and purge of W(C6H6)2. Its barrier on the bare face is 0.66 eV. Made ten times faster both ways, it raises the growth a few cycles later from 0.0055 to 0.054, the most of 36 tried that pile up no residue. Over the last 20 of 200 more cycles the mean growth is 0.054 with that haste, and 0.0055 without."}}, "rev-vdW-DF2, if every adsorbate crowds every other": {"50 to 75 °C": "no growth of W, with solid W17O47 favoured", "100 to 125 °C": "no growth of W", "150 to 275 °C": "no growth of W, with solid C favoured", "300 to 650 °C": "no growth of W, with solid W17O47 favoured"}}, "one_simulated_cycle": {"about": "Cycle 3 of rev-vdW-DF2's simulation at 475 °C, on each nm². Only the largest amounts are given.", "doses": [{"dose": "W(C6H6)2", "gases_given_off_less_taken_up": {"H2(g)": 0.74, "CO(g)": 0.55, "W(C6H6)2(g)": -0.23, "C6H6(g)": 0.22}, "left_after_its_purge": {"O*": 12, "C2*": 6.7, "C*": 0.21}}, {"dose": "O2", "gases_given_off_less_taken_up": {"O2(g)": -16, "CO2(g)": 14, "CO(g)": 0.0092}, "left_after_its_purge": {"O*": 17}}, {"dose": "CH3OH", "gases_given_off_less_taken_up": {"H2(g)": 690, "CH3OH(g)": -340, "CO(g)": 320, "CO2(g)": 17, "HCHO(g)": 0.029}, "left_after_its_purge": {"O*": 13, "C2*": 6.2, "C*": 0.22}}]}, "simulated_window_up_to_400_°C": {"rev-vdW-DF2": "none", "r²SCAN+rVV10": "250 °C", "optB88-vdW": "none", "RPBE": "none", "agreement": "The functionals disagree on whether there is one.", "rev-vdW-DF2, if every adsorbate crowds every other": "none", "what the precursor's own deposition leaves of each window if its carbon can also become graphite with no barrier": {"r²SCAN+rVV10": "none"}, "solids_within_a_cycle": "At 475 °C rev-vdW-DF2 favours solid WC after W(C6H6)2, by 0.39 eV an atom; and W17O47 after O2, by 1.60 eV an atom; and WC after CH3OH, by 0.33 eV an atom. The model keeps such atoms on top, for another dose to remove, so a real film may be less pure, or that solid."}}